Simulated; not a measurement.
{"formula": "InAlAs2", "space_group": "I-42d", "property": "point defect", "of": {"defect": "interstitial H"}, "method": {"name": "HSE06 supercell at one k-point, with the atoms held where r²SCAN+rVV10 left them after a search in PBEsol, and corrected for its size", "program": "VASP 6.6.1, with our DFT code for the band gap and the permittivities, and pydefect 0.10.1 for the correction", "known_error": "Hydrogen's levels were 0.09 eV from measured ones on average in eight semiconductors."}, "notes": ["Charges from +1 to −1 were calculated, in a supercell of 48 atoms whose images lie 11.0 Å apart. There, at one mean-value k-point, away from Γ, VASP relaxed ten defect structures with PBEsol, and then, with r²SCAN+rVV10, the best at each charge that the defect held. A relaxation stops, often at its first step in the second functional, once it is predicted to gain under 4 meV more in the first or 8 meV in the second, and that gain is counted. One that runs out of steps may have up to 50 meV left. The size correction (after Kumagai and Oba) uses a static permittivity of 12.2 to 12.3 by axis.", "Only its likeliest places were calculated, so a lower one may have been missed. Only the nearest neighbours are listed, so longer bonds may be left out.", "The remaining notes are on the crystal's structure and ground state.", "The gap in r²SCAN+rVV10 is typically 20 to 30% too narrow, by our tests."], "structure": {"cell": {"a": 5.871, "c": 11.689}, "sites": [["In", "4a", 0, 0, 0], ["Al", "4b", 0, 0, 0.5], ["As", "8d", 0.2761, 0.25, 0.125]], "relaxed_in": "r²SCAN+rVV10", "starting_structure": "a calculated one from the Alexandria database"}, "values": {"host_band_gap_eV": 1.64, "stable_charges": [1, -1], "transition_levels": [{"charges": "+1/-1", "above_valence_band_eV": 1.06, "below_conduction_band_eV": 0.58}]}, "ground_state": {"method": "r²SCAN+rVV10", "program": "our DFT code", "energy_above_hull_meV_per_atom": 0, "magnetic_order": "none"}, "notes_on_the_results": {"notes": ["VASP then ran HSE06 on four of the defect's structures and on the perfect cell, with the atoms held. Those are the states that were stable in r²SCAN or might become so, and the hybrid hasn't tested any other charge. The valence-band top is the perfect cell's highest level, moved by r²SCAN's step from its k-point to the true top, and the gap of 1.6 eV is HSE06's by our DFT code.", "As the Fermi level rises through the gap, the defect's charge goes from +1 to −1. (+1/−1) lies 1.06 eV above the valence-band top and 0.58 eV below the conduction-band bottom. It takes more than one electron at once (negative U), and there the charge 0 lies 0.57 eV higher by a hydrogen-like estimate.", "Counting from the valence-band top, the study from r²SCAN+rVV10's energies, in the same gap, has (+1/−1) at 0.94 eV.", "At a charge of +1, it has 1 As at 1.51 Å. At a charge of −1, it has 2 Al at 1.81 to 1.91 Å.", "The remaining notes are on the crystal's structure and ground state.", "An estimate puts this formula's other structure higher. It rests on a stored DFT result in our DFT code's r²SCAN, shifted by a fit to the scale of our DFT code's r²SCAN+rVV10. Only the shift depends on a structure that a learned potential relaxed."]}, "run_times": {"this_property": ["Our DFT code, r²SCAN single point, 2 runs (8 atoms): 7 s (75 k-points) and 9 s (200 k-points) on 4 vCPUs (AMD EPYC).", "Our DFT code, r²SCAN single point with band energies, 3 runs (8 atoms): from 5 s (5×5×5 k-mesh, bands at 4 k-points) to 12 s (75 k-points, bands at 49 k-points) on 4 vCPUs (AMD EPYC), summing to 26 s.", "Our DFT code, HSE06 single point with band energies (8 atoms, 75 k-points, bands at 3 k-points): 39 s on 16 vCPUs (AMD EPYC).", "Our DFT code, r²SCAN DFPT Γ-point phonons, permittivity and Born charges with their ground state (8 atoms, 147 k-points, 8×8×8 k-mesh for the density and further k-points of its own for the field's response): 49 s on 16 vCPUs (AMD EPYC).", "pydefect, finite-size charge corrections, 16 runs: 2 to 3 s each on 4 vCPUs, summing to 35 s.", "Its runs, timed or not, include those on the perfect crystal, and the semilocal search for the defect's structures."]}}